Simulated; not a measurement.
{"formula": "BaAg2GeSe2S2", "space_group": "C2", "property": "relaxed structure and formation energy", "method": {"name": "r²SCAN+rVV10", "program": "dft", "known_error": "On compounds with a large volume per atom in our tests, it missed measured formation enthalpies by 0.06 eV per atom and volumes by 1.7% on average. Its competing phases and elements may have used any of our builds. Put on one zero, their energies agreed within 0.13 meV per atom in nine of ten, but about one magnetic run in fifty ended in another state."}, "notes": ["A learned potential took the relaxation's first steps, and DFT finished it. No distortion of lower symmetry was looked for, except any that an order of spins or orbitals brings, so the crystal may be unstable against one.", "The hull is built from a list of measured and predicted phases of these elements, in the same method. Most of those were relaxed by a learned potential and then loosely by DFT, which in a few left the potential's cell as it was.", "In our tests the cohesive energies of 22 transition metals missed by 0.4 eV per atom on average, and a compound carries its elements' errors in proportion.", "The formation energy is relative to fcc Ag, bcc Ba, diamond Ge, trigonal Se and orthorhombic S₈.", "Our list of phases has no other structure of this formula, so none was compared.", "r²SCAN+rVV10 puts Cu's and Ag's filled d levels too high, so such a compound's gap is typically 0.6 to 1.1 eV too narrow, and can close."], "structure": {"cell": {"a": 10.651, "b": 7.109, "c": 6.9, "beta": 130.51}, "sites": [["Ag", "4c", 0.1905, 0, 0.1749], ["Ba", "2a", 0, 0.4958, 0], ["Ge", "2b", 0, 0.0167, 0.5], ["Se", "4c", 0.1592, 0.8143, 0.4641], ["S", "4c", 0.16, 0.1948, 0.8474]], "relaxed_in": "r²SCAN+rVV10", "before_relaxation": {"source": "a calculated one from the Open Quantum Materials Database", "space_group": "C2", "cell": {"a": 10.81, "b": 7.286, "c": 6.922, "beta": 129.71}, "sites": [["Ag", "4c", 0.1892, 0, 0.1734], ["Ba", "2a", 0, 0.4941, 0], ["Ge", "2b", 0, 0.0132, 0.5], ["Se", "4c", 0.1617, 0.8151, 0.4652], ["S", "4c", 0.1592, 0.1888, 0.8465]]}}, "values": {"formation_energy_eV_per_atom": -0.883, "energy_above_hull_meV_per_atom": 4, "cohesive_energy_eV_per_atom": 3.91, "band_gap_eV": 0.72, "gap_is_direct": true, "least_direct_gap_eV": 0.72, "density_g_per_cm3": 5.42, "volume_Å3_per_atom": 24.82, "magnetic_order": "none", "dimensions_of_bonding": 3, "is_polar": true, "nearest_neighbours_Å": {"Ge–S": 2.22, "Ge–Se": 2.36, "Ag–S": 2.49, "Ba–S": 3.3}, "neighbours": {"Ag": "2 S at 2.49 and 2.75 Å, 2 Se at 2.59 and 2.93 Å and 1 Ag at 3.09 Å [AgS₂Se₂, with angles of 90 to 168°]", "Ba": "4 S (2 at 3.30 and 2 at 3.36 Å) and 4 Se (2 at 3.33 and 2 at 3.35 Å) [BaS₄Se₄ triangular dodecahedron]", "Ge": "2 S at 2.22 Å and 2 Se at 2.36 Å [GeS₂Se₂ tetrahedron, angles 105 to 111°]", "Se": "1 Ge at 2.36 Å, 2 Ag at 2.59 and 2.93 Å and 2 Ba at 3.33 and 3.35 Å", "S": "1 Ge at 2.22 Å, 2 Ag at 2.49 and 2.75 Å and 2 Ba at 3.30 and 3.36 Å"}, "shortest_distances_of_other_pairs_Å": {"Ag–Ge": 3.68, "Ag–Ba": 3.85}, "lowest_mixture_of_other_formulas": [{"formula": "BaAg2GeS4", "space_group": "I-42m", "share_of_atoms": 0.5, "formation_energy_eV_per_atom": -0.934, "structure_is_from": "the Materials Project"}, {"formula": "BaAg2GeSe4", "space_group": "I222", "share_of_atoms": 0.5, "formation_energy_eV_per_atom": -0.84, "structure_is_from": "the Materials Project"}], "energy_above_that_mixture_meV_per_atom": 4}, "notes_on_the_results": {"notes": ["Through its 2 Se and 2 S, Ag shares edges with 4 Ba, and corners with 4 Ag (Ag–S/Se–Ag 139 to 141°) and 4 Ge. Through its 4 Se and 4 S, Ba shares edges with 8 Ag and 2 Ge, and corners with 8 Ba and 4 Ge. Through its 2 Se and 2 S, Ge shares edges with 2 Ba, and corners with 8 Ag and 4 Ba.", "No moments survive from a start with parallel spins.", "The band gap is direct, at the zone-boundary point k = (1, 0, 0). The conduction bands are as low at Γ, to within 0.01 eV. Here k is in the reciprocal axes of the conventional cell."]}, "run_times": {"relaxation_and_ground_state": ["The learned potential PET-MAD, first guess at the structure, which DFT may not use (8 atoms): 11 s on 4 vCPUs (AMD EPYC).", "r²SCAN+rVV10 single point, 2 runs (8 atoms): 18 s (192 k-points) and 21 s (60 k-points, spin-polarised) on 4 vCPUs (AMD EPYC).", "r²SCAN+rVV10 relaxation (8 atoms, 60 k-points, 8 steps): 14 s on 16 vCPUs (AMD EPYC).", "r²SCAN+rVV10 single point with band energies (8 atoms, 5×5×5 k-mesh, bands at 164 k-points): 17 s on 16 vCPUs (AMD EPYC).", "r²SCAN+rVV10 single point with band energies (8 atoms, 5×5×5 k-mesh, bands at 10 k-points): 24 s on 4 vCPUs (AMD EPYC).", "Together these used 13 vCPU-minutes."]}}